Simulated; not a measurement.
{"formula": "BaLa2NiO5", "space_group": "Immm", "property": "magnetic ground state among collinear orders", "method": {"name": "r²SCAN+U (U = 2.4 eV on Ni)", "program": "dft", "known_error": "On oxides and halides with a U in our tests, it told rightly whether a magnet has a net moment or is an antiferromagnet in 158 of 184, missed measured ordered moments by 0.3 μB on average, and gave an order to 10 of 11 that really have none. Its competing phases and elements may have used one too. Put on one zero, their energies agreed within 0.13 meV per atom in nine of ten, but about one magnetic run in fifty ended in another state."}, "notes": ["The moments are spins alone, and a site's is that within a sphere whose radius is about 0.4 of its atom's shortest bond.", "A label such as O2 counts that element's sites, in the structure's order.", "In our tests on oxides of divalent Mn or Ni, the gap in r²SCAN with a U was mostly too narrow, by up to 1.8 eV."], "caution": "Some of these results are doubtful; see the notes after them.", "structure": {"cell": {"a": 3.888, "b": 6.038, "c": 11.851}, "sites": [["Ba", "2a", 0, 0, 0], ["La", "4j", 0.5, 0, 0.2979], ["Ni", "2c", 0.5, 0.5, 0], ["O", "2d", 0.5, 0, 0.5], ["O", "8l", 0, 0.2422, 0.3584]], "relaxed_in": "r²SCAN+U (U = 2.4 eV on Ni)", "starting_structure": "a calculated one from the Open Quantum Materials Database"}, "values": {"magnetic_order": "antiferromagnetic", "kind_of_order_is_decided_in_this_method": true, "net_moment_μB_per_formula_unit": 0.0, "site_moments_μB": {"Ni": [1.62, -1.62], "O2": [0.05, -0.05]}, "list_of_orders": [{"order": "the ground state's order (spins opposed in all of the Ni–Ni pairs at 3.89 Å, all at 6.04 Å and half at 6.93 Å)", "energy_meV_per_magnetic_atom": -51}, {"order": "spins opposed in all of the Ni–Ni pairs at 3.89 Å, none at 6.04 Å and half at 6.93 Å", "energy_meV_per_magnetic_atom": -51}, {"order": "spins opposed in none of the Ni–Ni pairs at 3.89 Å, all at 6.04 Å and half at 6.93 Å", "energy_meV_per_magnetic_atom": -0.3}, {"order": "spins opposed in none of the Ni–Ni pairs at 3.89 Å, none at 6.04 Å and all at 6.93 Å", "energy_meV_per_magnetic_atom": -0.2}, {"order": "parallel spins", "energy_meV_per_magnetic_atom": 0}]}, "ground_state": {"method": "r²SCAN+U", "program": "dft", "energy_above_hull_meV_per_atom": 0}, "notes_on_the_results": {"notes": ["By their coarse meshes of k-points, the list's energies can be several meV off.", "Spins are opposed in all of the Ni–Ni pairs at 3.89 Å. The spins form alternating (110) layers, 3.3 Å apart. The pairs that O bridges at over 140° are Ni–O–Ni at 3.89 Å (180°), all opposed.", "This is the lowest state found from six collinear starts. The list's distances and energies, per Ni, are from rougher runs with fewer k-points, on the structure relaxed from parallel spins. With the full k-points, and relaxed only where that promised a gain, this state lies 51 meV per Ni below parallel spins. Relaxing this order promised next to no gain, so its structure is the one to which the parallel start relaxed. The list leaves out the state without moments, which lies at +1846."]}}